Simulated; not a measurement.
{"formula": "AgBiGe2O6", "space_group": "C2/c", "property": "spin–orbit splittings at the band edges", "method": {"name": "r²SCAN with spin–orbit coupling", "program": "dft", "known_error": "In our tests on 11 semiconductors with no atom heavier than tellurium, r²SCAN's split-off energies were typically 5% under the measured ones (in Carrier and Wei, arXiv:cond-mat/0403409), while its gaps are usually too narrow, and its spin splittings have had only one test against measurement (Sakano et al., arXiv:1205.3005)."}, "notes": ["The bands, and so the gap, were made self-consistent with spin–orbit coupling, with no atom moved.", "The crystal has an inversion, which with time reversal keeps every level twofold, so no band's spins are split.", "Coordinates of k are in the reciprocal axes of the conventional cell.", "The remaining notes are on the crystal's structure and ground state.", "r²SCAN puts Cu's and Ag's filled d levels too high, so such a compound's gap is typically 0.8 to 1.5 eV too narrow, and can close.", "With spin–orbit coupling a gap in r²SCAN is usually too narrow, so it needn't be nearer the real one than the gap without."], "structure": {"cell": {"a": 10.619, "b": 10.027, "c": 5.637, "beta": 106.53}, "sites": [["Ag", "4e", 0, 0.1983, 0.25], ["Bi", "4e", 0, 0.6199, 0.25], ["Ge", "8f", 0.2042, 0.0792, 0.7424], ["O", "8f", 0.1245, 0.4302, 0.1581], ["O", "8f", 0.1372, 0.2335, 0.6386], ["O", "8f", 0.1418, 0.0345, 0.9934]], "relaxed_in": "r²SCAN", "starting_structure": "a calculated one from the Alexandria database"}, "values": {"r²SCAN_gap_without_the_coupling_eV": 2.82, "r²SCAN_gap_with_the_coupling_eV": 2.49, "valence_top_at": "Γ", "conduction_bottom_at": "near k = (0.83, 0, −0.04)", "valence_spin_splitting_meV": 0, "valence_spin_splitting_coefficient_α_eV_Å": 0, "conduction_spin_splitting_meV": 0, "conduction_spin_splitting_coefficient_α_eV_Å": 0}, "ground_state": {"method": "r²SCAN", "program": "dft", "energy_above_hull_meV_per_atom": 61, "magnetic_order": "none"}, "notes_on_the_results": {"notes": ["Without the coupling, neither edge is a threefold level that lies clear of the other bands, so no split-off energy is given."]}, "run_times": {"this_property": ["r²SCAN+SOC single point with band energies (20 atoms, 36 k-points, with a search for the band edges over many further k-points): 22 s on 16 vCPUs (AMD EPYC)."]}}